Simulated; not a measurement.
{"formula": "PuH2Cl6", "space_group": "C2/c", "property": "Bader charges", "method": {"name": "r²SCAN+rVV10, with Bader's analysis of the density", "program": "our DFT code", "known_error": "In our tests on over 100 crystals, our DFT code's and VASP's mean charges of an element differed by 0.01 e in the median, and by about 0.3 e at most, in perchlorates, where our DFT code's match a calculation with all the electrons."}, "notes": ["Sites are numbered by element in the order of the structure's list, and are given only where an element's atoms differ by 0.05 e or more.", "A Bader charge is not an oxidation state: in a salt it's usually smaller, and in an alloy it also counts how the atoms share the space.", "Our own script averages the atoms' charges, and gives any maximum of the density on a bond between two like atoms of a non-metal or metalloid to those atoms.", "The values leave out spin–orbit coupling.", "The remaining notes are on the crystal's structure and ground state.", "A partly filled 5f shell has several states in r²SCAN, and a calculation can end in one that is up to 0.1 eV per atom above the lowest, with another gap and another ranking of the magnetic orders.", "r²SCAN puts the filled 5f levels of plutonium too high and the empty ones too low, so the real gap may be much wider than r²SCAN's, as it was by 1.5 to 2 eV in our tests of three dioxides.", "r²SCAN+rVV10 can choose the wrong magnetic order, or give one to a crystal that really has none."], "caution": "The crystal's structure or ground state is in some doubt; see the notes after the results.", "structure": {"cell": {"a": 12.373, "b": 11.056, "c": 6.653, "beta": 98.67}, "sites": [["Pu", "4e", 0, 0.1093, 0.25], ["H", "8f", 0.1217, 0.4643, 0.7863], ["Cl", "8f", 0.1164, 0.0731, 0.615], ["Cl", "8f", 0.1272, 0.2583, 0.1344], ["Cl", "8f", 0.1297, 0.4111, 0.6163]], "relaxed_in": "r²SCAN+rVV10", "starting_structure": "a calculated one from the Alexandria database"}, "values": {"mean_charges_e": {"Pu": 2.24, "H": 0.35, "Cl": -0.49}, "charges_of_unlike_sites_e": {"Cl1": -0.59, "Cl2": -0.54, "Cl3": -0.35}, "mean_basin_volumes_Å3": {"Pu": 18.2, "H": 4.7, "Cl": 32.6}}, "ground_state": {"method": "r²SCAN+rVV10", "program": "our DFT code", "energy_above_hull_meV_per_atom": 58, "magnetic_order": "ferromagnetic", "kind_of_order_is_decided_in_this_method": false}, "notes_on_the_results": {"notes": ["The remaining notes are on the crystal's structure and ground state.", "The ground state's moments on plutonium are the spins alone, without the orbital moments that spin–orbit coupling brings. The real moments on plutonium, and their order, may be quite different, or they may vanish.", "The magnetic order is undecided, since the lowest states are too close to rank with confidence.", "The magnetic order is in doubt, since the runs that ranked the orders may have filled the orbitals differently."]}, "run_times": {"this_property": ["Our DFT code, r²SCAN+rVV10 single point with Bader charges (18 atoms, 90 k-points, spin-polarised): 77 s on 16 vCPUs (Intel Xeon)."]}}